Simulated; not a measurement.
{"formula": "Ca2CoIrN2", "space_group": "Pmmm", "property": "altermagnetism and spin splitting", "method": {"name": "r²SCAN", "program": "dft", "known_error": "Its classing of a given order agreed with a second analysis for all 137 antiferromagnets in our tests, so it is as sure as the calculated order and structure."}, "notes": ["The values leave out spin–orbit coupling.", "The remaining notes are on the crystal's structure and ground state.", "r²SCAN can give a metal moments that are too large, or that the real one lacks, and can choose the wrong order."], "caution": "The crystal's structure or ground state is in some doubt; see the notes after the results.", "values": {"is_altermagnet": false, "largest_spin_moment_within_a_sphere_μB": 1.48}, "structure": {"cell": {"a": 3.564, "b": 3.71, "c": 7.14}, "sites": [["Ca", "2q", 0, 0, 0.2455], ["Co", "1f", 0.5, 0.5, 0], ["Ir", "1h", 0.5, 0.5, 0.5], ["N", "1d", 0.5, 0, 0.5], ["N", "1e", 0, 0.5, 0]], "relaxed_in": "r²SCAN", "starting_structure": "a calculated one from the Open Quantum Materials Database"}, "ground_state": {"method": "r²SCAN", "program": "dft", "energy_above_hull_meV_per_atom": 1, "magnetic_order": "antiferromagnetic"}, "notes_on_the_results": {"notes": ["In the calculated order, spins are opposed in all of the Co–Co pairs at 3.56 Å and in all at 3.71 Å. The real crystal's pattern can be another.", "It isn't an altermagnet, since a translation takes one spin's atoms to the other's, which makes the two spins' bands the same at every k-point. None of the orders that were searched is one.", "The remaining notes are on the crystal's structure and ground state.", "Without a U, r²SCAN may turn an insulating nitride with moments into a metal: in our tests HSE06 opened a gap of over 0.3 eV in 12 of 40 such metals.", "Spin–orbit coupling takes the ground state's density of states at the Fermi level from 0.21 to 0.16 per eV per atom."]}}